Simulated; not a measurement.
{"formula": "K2HfH6", "space_group": "P-62m", "property": "point defect", "of": {"defect": "Zr on Hf's site"}, "method": {"name": "r²SCAN supercell at one k-point, searched from several starting structures in PBEsol, corrected for its size, and set against HSE06's band edges", "program": "VASP 6.6.1, with our DFT code for the band edges and the permittivity, and pydefect 0.10.1 for the correction", "known_error": "Twenty-nine levels of Ti to Cu, nearly all in tetrahedral semiconductors, were 0.2 eV from measured ones on average, but both in gaps of over 3.5 eV were 0.8 too high; formation energies were 0.5 eV off for Schottky and Frenkel pairs, nearly all in halides, and a like calculation of neutral oxygen vacancies was 0.8 eV off; those tests had no 4d or 5d guest."}, "notes": ["Charges from +2 to −2 were calculated, in a supercell of 81 atoms whose images lie 9.8 Å apart. There, at one mean-value k-point, away from Γ, VASP relaxed 17 defect structures with PBEsol, and then, with r²SCAN, the best at each charge that the defect held. A relaxation stops, often at its first step in the second functional, once it is predicted to gain under 4 meV more in the first or 8 meV in the second, and that gain is counted. One that runs out of steps may have up to 50 meV left. The size correction (after Kumagai and Oba) uses a static permittivity of 5.9 to 8.9 by axis.", "Where Zr has a partly filled d or f shell, its levels are less sure, since r²SCAN misplaces such a shell.", "The remaining notes are on the crystal's structure and ground state.", "The gap in r²SCAN is typically 20 to 30% too narrow, by our tests."], "caution": "Some of these results are doubtful; see the notes after them.", "structure": {"cell": {"a": 6.318, "c": 3.257}, "sites": [["K", "2c", "1/3", "2/3", 0], ["Hf", "1b", 0, 0, 0.5], ["H", "3f", 0.1972, 0, 0], ["H", "3g", 0.6916, 0, 0.5]], "relaxed_in": "r²SCAN", "starting_structure": "a guess, made by putting other elements into another crystal's structure, and relaxing or resizing it with learned potentials"}, "values": {"host_band_gap_eV": 4.88, "stable_charges": [0, -1], "further_charges_may_be_stable": true, "transition_levels": [{"charges": "0/-1", "above_valence_band_eV": 4.81, "below_conduction_band_eV": 0.07}], "formation_energy_with_fermi_level_at_valence_band_top_eV": {"0": 0.36, "-1": 5.17, "-2": 10.95}, "formation_energy_with_fermi_level_in_mid_gap_eV": 0.36, "growth_for_these_energies": {"chemical_potentials_from_elements_at_0_K_eV": {"Zr": -0.78, "Hf": -0.47}, "in_equilibrium_with": ["solid KH from the Materials Project", "solid HfH₂ from the Materials Project", "solid Hf₂ZrH₆ from Alexandria"]}, "unpaired_electrons": {"0": 0, "-1": 1}}, "ground_state": {"method": "r²SCAN", "program": "our DFT code", "energy_above_hull_meV_per_atom": 0, "magnetic_order": "none"}, "notes_on_the_results": {"notes": ["Aligned by the mean electrostatic potential, HSE06's valence-band top lies 0.40 eV below r²SCAN's, and its conduction-band bottom 0.26 eV above r²SCAN's, whose gap is 4.23 eV with the supercell's settings. These values leave out spin–orbit coupling, which narrows the ground state's gap by 0.10 eV. Unless it is said below, a deep level stays put while those edges move, so its depth changes by that edge's shift.", "At a charge of 0, it has 9 H at 1.97 to 2.07 Å, where Hf had 9 H at 1.95 to 2.05 Å. At a charge of −1, with one unpaired electron and 33% of the atoms' spin on one Zr, it has 9 H at 1.98 to 2.10 Å, where Hf had 9 H at 1.95 to 2.05 Å. At a charge of +2, it has 9 H at 1.90 to 2.29 Å, where Hf had 9 H at 1.95 to 2.05 Å, and lies 0.3 Å off the site, and one H atom has moved 2.2 Å off its site, and two H have formed a bond of 0.84 Å. At a charge of +1 the defect has the localised hole. 41% of its orbital is on one Hf, with 16% on one Zr and 19% in all on two H nearby. The Hf's 9 bonds to H, of 1.94 to 2.05 Å, change by between −0.06 and +0.03 Å. The Hf moves 0.20 Å relative to those neighbours.", "By these energies the crystal can't form from H₂ at 1000 K and 1 bar (−0.71 eV for H), so the growth that needs the least of that gas is taken, whether or not it is the best.", "The following capture's numbers are only for information, and aren't settled, since the energy of one of its two charges isn't. At a charge of +1 the defect can capture an electron from the conduction-band bottom, which frees 4.03 eV. The atoms then move, by 3.5 amu^½ Å in mass-weighted distance, and give 2.10 eV to phonons, so the emission peaks at 1.93 eV. Of that relaxation, 0.27 eV is the correction for the cell's size, mostly for the ions' polarisation beyond it. The motion and its forces are only those within the cell. By the forces that set off that motion, the phonons' mean energy is 85 meV, and so the Huang–Rhys factor is 25. That makes the band 0.99 eV wide at half its height in the cold, and 1.03 eV at 300 K. The two states' parabolas cross 0.44 eV up, which is the classical barrier to capture without light. Any error in HSE06's gap passes into these energies.", "A hole traps itself beside it by 0.86 eV, and in the perfect crystal by 0.85 eV, so the defect hardly binds it, and the energy and levels at a charge of +1 aren't counted. Whether a charge more positive than 0 is stable isn't known, since that turns on an energy that this method can't give.", "These numbers aren't settled, and are only for information. With the Fermi level at the valence-band top, the formation energy came out at −1.31 eV at a charge of +2 and −0.50 eV at +1. A localised carrier's energy is from an orbital of the distorted cell without it, and moves with its band edge from r²SCAN to HSE06. Counted from the valence-band top, the runs put the level (+2/+1) at 0.81 eV and the level (+1/0) at 0.86 eV.", "At a charge of −2, where it isn't stable, the last carriers may be the band's own, which only so small a cell holds near the defect. The level (0/−1) lies inside r²SCAN's own conduction band, and would leave the gap if it moved with that edge to HSE06's. The level (0/−1) lies so near the conduction-band bottom that the charge −1 may not be stable. By this method, the last electron at a charge of −1 is bound hardly more deeply, if at all, than one that traps itself in the perfect crystal, which gains perhaps 0.20 eV with its self-interaction avoided. So it may belong or pass to the host, and that charge may not be stable. An electron that might trap itself beside it wasn't sought. This Zr has no valence electron left to give once the defect's charge is 0, so at +2 the further holes are on the host's atoms. Only the nearest neighbours are listed, so longer bonds may be left out. HSE06 often makes so wide a gap too narrow, by a few tenths of an eV or, in the widest, by over 2 eV, so levels may lie further from one edge or both than is given, and one just inside the true gap may be missed. The edges' error also passes into the formation energies of charged states, and of those with a shallow or localised carrier."]}, "run_times": {"this_property": ["Our DFT code, r²SCAN single point (9 atoms, 112 k-points): 7 s on 4 vCPUs (Intel Xeon).", "Our DFT code, HSE06 single point with band energies (9 atoms, 54 k-points, bands at 4 k-points): 17 s on 16 vCPUs (Intel Xeon).", "Our DFT code, r²SCAN single point with band energies (9 atoms, 225 k-points, bands at 4 k-points): 13 s on 4 vCPUs (Intel Xeon).", "Our DFT code, r²SCAN DFPT Γ-point phonons, permittivity and Born charges with their ground state (9 atoms, 112 k-points, further k-points of its own for the field's response): 12 s on 16 vCPUs (Intel Xeon).", "pydefect, finite-size charge corrections, 26 runs: 2 to 10 s each on 4 vCPUs, summing to 80 s.", "Its runs, timed or not, include those on the perfect crystal, and any on an element, but not those behind its hull of competing phases."]}}